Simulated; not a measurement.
{"film": "amorphous Ga–Zn oxide (Ga:Zn = 1:2)", "defect": "one H in an oxygen vacancy", "method": "Plane-wave PAW DFT in VASP 6.6.1, with the potentials In_d, Ga_d_GW, Zn, O and H, at 450 eV, in a periodic amorphous cell of about 72 metal atoms, made self-consistent at the one k-point (¼, ¼, ¼). Each run begins with a rough one in PBEsol, which in a charged cell gives a BRMIX warning, as it starts from neutral atoms. Every run is a single point at a structure that r²SCAN relaxed in our DFT code, in a cell that a learned potential had quenched. A defect's structure is a minimum from a search about one site. It needn't be the lowest there, nor its charge the stable one. The cell has one defect for about 100 O, and a uniform background cancels any charge. Its O are matched to the perfect film's by the least movement, which also names any vacant site, and a distance from the defect is from the nearest of that site and its H. r²SCAN and LAK are meta-GGAs, and HSE06 is a screened hybrid. A shift is a core electron's binding energy, as XPS sees it, less its element's mean in the perfect cell. An initial-state shift has no hole, and is that of the depth of r²SCAN's 1s level, for the metals too. A shift with the hole comes from the cost in total energy of taking an electron from one atom's O 1s, In 3d, Ga 2p or Zn 2p shell and out of the cell, while the valence electrons relax, without spin, and the atoms and the other core electrons are held. That cost less the 1s level's depth is set against its mean over eight O, or two atoms of that metal, drawn at random from the perfect cell, and the difference is added to the initial-state shift. A defect's cell is aligned with the perfect one on the levels of the half of the atoms that lie furthest from the defect. The atoms described are any hydroxyl's O, the nearest metal to any H on metal and, where electrons are trapped, the nearby metal or pair of metals whose spheres gain most s electrons in r²SCAN. Beside an H, those must also match the metals that hold the electrons in our DFT code. If that leaves no O or no metal, the most changed one is added, which is that within 4 Å whose 1s level the defect moves most, up or down. In, Ga and Zn count as bonded to O within 2.65, 2.35 and 2.5 Å, and to H within 2.45, 2.2 and 2.25, and H to O within 1.3.", "film's_making": "The film is modelled by 7 cubic, periodic and stoichiometric cells of 156 atoms, with no surface and no hydrogen of their own. A learned potential cooled each from a melt, at 30 K/ps from 1,900 to 700 K, at no pressure. Most compositions were cooled more slowly, but those like this one then tend to crystallise. 1 more of this film's cells was dropped for beginning to crystallise. r²SCAN relaxed the cells to zero pressure, though a cube keeps a shear stress of about 1 GPa, and aged them: it put a vacancy (neutral, and +2) or a proton at each O, or a hydride beside each metal atom, relaxed, undid that and relaxed again, and kept any form that was over 0.04 eV lower with no O–O or metal–metal bond. A wider search can still find lower ones. A sputtered or ALD film isn't made so, and its structure may differ.", "known_errors": "An initial-state shift can have the wrong sign beside a defect: in our first 450 or so defects, r²SCAN's hole added 0.4 to 1.0 eV at a hydroxyl, and took 0.3 to 1.0 eV from a metal with trapped electrons, 0.2 ± 0.1 from a hydride's metal and 0.1 ± 0.2 from an O beside a vacancy. Beside a charged defect that was alone, with no free carriers, the shifts would be roughly 0.2 eV higher for each positive charge and lower for each negative one, which can be 100% of them, and that isn't added. The few drawn atoms leave the zero of the shifts with a hole unsure by about 0.04 eV, or 8% of a shift of 0.5 eV. In five defects' cells, a cutoff of 600 eV or four k-points moved r²SCAN's shifts by at most 0.01 eV, or 2% of their mean size. Between gases, such shifts were within about 5% of those of PySCF with all electrons, though each metal had only two or three gases. No larger cell was tried, and no second code has repeated a film.", "lab_check": "Against hydroxyls' measured O 1s shifts in eight crystalline hydroxides and oxyhydroxides, r²SCAN's were 14% (0.16 eV) off on average, mostly too small, which passes our bar of 25%. LAK's and HSE06's were 12% off. In amorphous InGaZnO₄, ZnGa₂O₄ and ZnAl₂O₄, seven separations of O 1s from a metal's line, less the same in that metal's own oxide, were 92% (0.23 eV) off in r²SCAN, which misses that bar, though the sources themselves scatter by 0.1 to 0.3 eV. The shifts of metal–metal bonds in GaSe and InSe had the right sign and were 33% too small, but are too few for a test. No shift at a vacancy or a hydride was checked.", "series": "XPS shifts: single H atoms in oxygen vacancies in amorphous Ga–Zn oxide (Ga:Zn = 1:2)", "cell": {"name": "cell 3, site 113", "atoms_with_no_defect": "Ga24 Zn48 O84", "side_Å": 12.61, "film's_density_g/cm³": 5.14}, "charge": "+1", "hydrogen_is": "H on metal", "metals_about_the_vacant_site_in_the_perfect_film": "GaZn3", "atoms_within_4_Å_of_the_defect_or_described_below,_by_their_numbers_in_this_cell,_xyz_in_Å": "the vacant site: -0.20 0.60 -0.38; H 155: 0.00 0.00 0.00; Zn 36: -1.42 -0.84 -0.02; Zn 54: -0.05 0.89 1.40; Zn 30: 2.01 -1.16 -0.65; O 102: -1.63 2.03 1.53; O 138: 1.10 -1.32 -2.29; O 108: -2.24 -0.95 -1.75; O 83: 1.90 -1.95 1.06; O 134: 0.99 2.75 1.23; O 91: 0.84 2.16 -2.69; Ga 0: -0.74 2.96 -2.19; O 145: 0.18 0.09 3.07; O 118: 3.06 0.43 -0.52; Zn 63: 2.43 1.70 -1.72; O 139: -1.56 -2.75 0.59; Zn 25: 0.26 -2.95 1.25; O 125: -2.97 -0.50 1.13; O 129: -2.30 2.01 -2.54; Ga 19: -0.72 3.54 1.12; O 82: -0.85 3.93 -0.65; Zn 60: -0.55 -1.76 -2.98; Ga 12: -2.35 0.23 -3.16; Zn 64: 1.64 -1.18 2.99; Ga 22: -3.24 1.22 1.68; O 106: -0.86 -0.08 -4.21", "about_this_form": ["The film doesn't go back once this defect is undone, so its changes include a lasting rearrangement."], "atoms": [{"line": "O 1s of atom 82", "is": "the most changed O within 4 Å", "neighbours_(and_how_many_O_each_metal_has)": "Ga at 1.81 Å (4 O), Ga at 1.82 Å (4 O), Zn at 2.01 Å (4 O)", "from_the_defect_Å": 3.4, "in_the_perfect_film": "Ga at 1.84 Å (4 O), Ga at 1.84 Å (4 O), Zn at 2.00 Å (4 O)", "moved_from_there_Å": 0.26, "initial-state_shift_in_r²SCAN_eV": -0.09, "of_which_the_change_from_the_perfect_film_eV": -0.19, "shift_with_the_hole_eV": {"r²SCAN": 0.07, "LAK": 0.08, "HSE06": 0.08}}, {"line": "Zn 2p of atom 36", "is": "the nearest metal to an H on metal", "neighbours": "O at 1.92, 1.96 and 2.00 Å; H at 1.65 Å; nearest metal Zn at 2.62 Å", "from_the_defect_Å": 1.65, "in_the_perfect_film": "O at 1.92, 1.93, 1.99 and 2.05 Å; nearest metal Zn at 2.78 Å", "moved_from_there_Å": 0.19, "initial-state_shift_in_r²SCAN_eV": 0.74, "of_which_the_change_from_the_perfect_film_eV": 0.5, "shift_with_the_hole_eV": {"r²SCAN": 0.34, "LAK": 0.31, "HSE06": 0.33}}], "other_atoms_within_4_Å": {"columns": "the atom (and its neighbours), its distance from the defect in Å, its initial-state shift in r²SCAN, and the change in that from the perfect film, in eV", "rows": ["Zn 54 (3 O and 1 H, was 4 O) 1.66 0.82 0.52", "Zn 30 (4 O) 2.41 0.00 0.36", "O 102 (Ga2Zn) 2.78 -0.13 0.08", "O 138 (GaZn2) 2.86 -0.28 0.13", "O 108 (GaZn3) 2.91 -0.04 -0.04", "O 83 (Zn4) 2.92 0.03 0.03", "O 134 (GaZn3) 2.93 0.33 0.19", "O 91 (GaZn3) 2.97 0.15 -0.03", "Ga 0 (4 O) 3.02 0.32 -0.13", "O 145 (GaZn2) 3.08 -0.64 -0.08", "O 118 (Zn3) 3.14 -0.57 0.17", "Zn 63 (4 O) 3.14 0.49 0.15", "O 139 (Zn4) 3.22 -0.14 -0.01", "Zn 25 (4 O) 3.22 -0.15 -0.03", "O 125 (GaZn2) 3.22 -0.23 0.06", "O 129 (Ga3) 3.33 1.00 0.09", "Ga 19 (4 O) 3.34 -0.04 -0.07", "Zn 60 (4 O) 3.51 -0.06 -0.09", "Ga 12 (4 O) 3.54 0.05 -0.02", "Zn 64 (5 O) 3.61 -0.59 -0.02", "Ga 22 (4 O) 3.73 -0.30 0.01", "O 106 (GaZn3) 3.95 0.12 -0.16"]}, "initial-state_shifts_in_r²SCAN_of_the_cell's_83_O": {"mean_change_from_the_perfect_film_of_the_13_within_4_Å_eV": 0.02, "greatest_eV": {"here": 1.0, "at_the_same_sites_in_the_perfect_film": 0.91}, "number_over_+0.8_eV": {"here": 5, "at_the_same_sites_in_the_perfect_film": 3}}, "rough_addition_to_the_shifts_beside_the_defect_if_it_were_alone,_with_no_background_or_free_carriers,_as_a_point_charge_in_the_film's_calculated_static_permittivity_eV": 0.25, "mean_seconds_for_one_hole_on_16_vCPUs,_with_the_last_two_starting_from_r²SCAN's_orbitals": {"the start in PBEsol": 220, "r²SCAN": 268, "LAK": 283, "HSE06": 2430}, "run_times": ["r²SCAN ground state, with core levels and field gradients, in VASP, 2 runs (156 atoms): 485 to 528 s each on 16 vCPUs (AMD EPYC).", "single points with a core hole in r²SCAN, then LAK, then HSE06, in VASP, 2 runs (156 atoms): 3,073 to 3,335 s each on 16 vCPUs (AMD EPYC, Intel Xeon).", "LAK ground state, with core levels and field gradients, in VASP (156 atoms): 560 s on 16 vCPUs (AMD EPYC).", "HSE06 ground state, with core levels and field gradients, in VASP (156 atoms): 2,644 s on 16 vCPUs (AMD EPYC)."]}